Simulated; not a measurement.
{"formula": "Ba7Al4Bi9", "space_group": "Pmmn", "property": "relaxed structure and formation energy", "method": {"name": "r²SCAN+rVV10", "program": "dft"}, "notes": ["A learned potential took the relaxation's first steps, and DFT finished it. No distortion of lower symmetry was looked for, except any that an order of spins or orbitals brings, so the crystal may be unstable against one.", "The values with spin–orbit coupling rest on a further run, with no atom moved. All the others leave it out. In our tests on four compounds of Pb, formation energies lay 0.12 eV per atom below measured enthalpies on average without the coupling, and 0.03 below with it.", "The hull is built from a list of measured and predicted phases of these elements, in the same method. Most of those were relaxed by a learned potential and then loosely by DFT, which in a few left the potential's cell as it was.", "Without spin–orbit coupling, which lowers free atoms of Tl, Pb, Bi and Po, the cohesive energy is too high.", "The states at the Fermi level are averaged over about 0.1 eV.", "A label such as Ba1 counts that element's sites, in the structure's order.", "The formation energy is relative to bcc Ba, fcc Al and rhombohedral Bi.", "Our list of phases has no other structure of this formula, so none was compared."], "structure": {"origin_choice": 2, "cell": {"a": 11.152, "b": 18.31, "c": 7.28}, "sites": [["Ba", "2a", 0.25, 0.25, 0.0795], ["Ba", "4e", 0.25, 0.5418, 0.0409], ["Ba", "8g", 0.0204, 0.626, 0.5426], ["Al", "4e", 0.25, 0.1208, 0.7413], ["Al", "4f", 0.5685, 0.25, 0.9466], ["Bi", "2a", 0.25, 0.25, 0.5426], ["Bi", "2b", 0.25, 0.75, 0.3231], ["Bi", "2b", 0.25, 0.75, 0.7854], ["Bi", "4e", 0.25, 0.005, 0.5157], ["Bi", "8g", 0.0418, 0.1149, 0.9579]], "relaxed_in": "r²SCAN+rVV10", "before_relaxation": {"source": "a guess, made by putting other elements into another crystal's structure, and relaxing or resizing it with learned potentials", "space_group": "Pmmn", "origin_choice": 2, "cell": {"a": 11.298, "b": 18.395, "c": 7.304}, "sites": [["Ba", "2a", 0.25, 0.25, 0.0817], ["Ba", "4e", 0.25, 0.5443, 0.0421], ["Ba", "8g", 0.0192, 0.6259, 0.5391], ["Al", "4e", 0.25, 0.12, 0.7443], ["Al", "4f", 0.5665, 0.25, 0.9474], ["Bi", "2a", 0.25, 0.25, 0.5505], ["Bi", "2b", 0.25, 0.75, 0.322], ["Bi", "2b", 0.25, 0.75, 0.7897], ["Bi", "4e", 0.25, 0.0041, 0.5174], ["Bi", "8g", 0.0428, 0.1153, 0.9623]]}}, "values": {"formation_energy_eV_per_atom": -0.831, "energy_above_hull_meV_per_atom": 0, "cohesive_energy_eV_per_atom": 3.51, "band_gap_eV": 0.0, "states_at_fermi_level_per_eV_per_atom": 0.03, "unenhanced_sommerfeld_coefficient_mJ_per_K2_per_mol_of_atoms": 0.07, "density_g_per_cm3": 6.59, "volume_Å3_per_atom": 37.16, "magnetic_order": "none", "formation_energy_with_spin_orbit_eV_per_atom": -0.811, "band_gap_with_spin_orbit_eV": 0.0, "states_at_fermi_level_with_spin_orbit_per_eV_per_atom": 0.04, "dimensions_of_bonding": 3, "is_polar": false, "nearest_neighbours_Å": {"Al–Bi": 2.68, "Ba–Bi": 3.37}, "neighbours": {"Ba1": "5 Bi (1 at 3.37 and 4 at 3.51 Å) and 4 Al (2 at 3.41 and 2 at 3.68 Å) [1 more Bi at 3.91 Å]", "Ba2": "8 Bi at 3.52 to 4.33 Å and 1 Al at 3.69 Å [2 more Al at 4.32 Å]", "Ba3": "7 Bi at 3.51 to 3.85 Å and 1 Al at 3.66 Å", "Al1": "4 Bi (1 at 2.68, 1 at 2.77 and 2 at 2.81 Å) and 4 Ba (1 at 3.41, 2 at 3.66 and 1 at 3.69 Å)", "Al2": "4 Bi (2 at 2.76, 1 at 2.81 and 1 at 2.82 Å) and 1 Ba at 3.68 Å", "Bi1": "2 Al at 2.77 Å (117° apart) and 6 Ba (1 at 3.37, 4 at 3.82 and 1 at 3.91 Å)", "Bi2": "2 Al at 2.82 Å (92° apart), 1 Bi at 3.37 Å and 6 Ba (4 at 3.78 and 2 at 4.33 Å) [1 more Bi at 3.91 Å]", "Bi3": "2 Al at 2.81 Å (92° apart), 1 Bi at 3.37 Å and 6 Ba (4 at 3.85 and 2 at 4.24 Å) [1 more Bi at 3.91 Å]", "Bi4": "1 Al at 2.68 Å and 6 Ba at 3.51 to 3.92 Å", "Bi5": "2 Al at 2.76 and 2.81 Å (108° apart) and 5 Ba at 3.51 to 3.74 Å"}, "lowest_mixture_of_other_formulas": [{"formula": "Ba2Bi3", "space_group": "Immm", "share_of_atoms": 0.5, "formation_energy_eV_per_atom": -0.952, "structure_is_from": "the Materials Project"}, {"formula": "Ba3AlBi3", "space_group": "Cmce", "share_of_atoms": 0.35, "formation_energy_eV_per_atom": -0.984, "structure_is_by_analogy": true}, {"formula": "Al", "share_of_atoms": 0.15}], "energy_above_that_mixture_meV_per_atom": -10}, "notes_on_the_results": {"notes": ["The relaxed crystal is itself among the listed phases, one built by analogy with a form of Ba₇Al₄Sb₉.", "No moments survive from a start with parallel spins."], "on_the_method": {"known_error": "On compounds with a large volume per atom in our tests, it missed measured formation enthalpies by 0.06 eV per atom and volumes by 1.7% on average. Its competing phases and elements may have used any of our builds. Put on one zero, their energies agreed within 0.13 meV per atom in nine of ten, but about one magnetic run in fifty ended in another state."}}, "run_times": {"relaxation_and_ground_state": ["The learned potential PET-MAD, first guess at the structure, which DFT may not use (40 atoms): 14 s on 4 vCPUs (AMD EPYC).", "r²SCAN+rVV10 single point, 3 runs (40 atoms): from 32 s (24 k-points, light settings) to 63 s (8 k-points, spin-polarised) on 16 vCPUs (Intel Xeon), summing to 2.3 min.", "r²SCAN+rVV10 relaxation, 2 runs (40 atoms, 6 steps): 90 s (30 k-points) and 2.1 min (60 k-points) on 16 vCPUs (Intel Xeon).", "r²SCAN+rVV10 single point with band energies (40 atoms, 36 k-points, bands at 66 k-points): 2.5 min on 16 vCPUs (Intel Xeon).", "r²SCAN+rVV10 single point with density of states (40 atoms, 18 k-points, 144-point k-mesh for the density of states): 87 s on 16 vCPUs (Intel Xeon).", "r²SCAN+rVV10+SOC single point with density of states (40 atoms, 18 k-points, 144-point k-mesh for the density of states): 7.2 min on 16 vCPUs (Intel Xeon).", "Together these used 4.6 vCPU-hours."]}}